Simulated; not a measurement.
{"formula": "NaIn3Cl4", "space_group": "Pmn2_1", "property": "orbital make-up of the electronic states", "method": {"name": "r²SCAN+rVV10, with Löwdin's projections of the states", "program": "our DFT code", "known_error": "In our tests on 61 crystals, our DFT code and VASP agreed within 0.05 eV on a centre and 1 point on a share nine times in ten, but another choice of orbitals often changes a share by 10 to 60% of itself, and typically moves a centre by 0.1 eV, or by 0.3 for an early metal's d and 0.7 for a metal's p."}, "notes": ["Our DFT code projects the states on free atoms' orbitals, made orthogonal by Löwdin's method, and our own script averages over energy, so counts and shares are approximate.", "A shell's centre is the mean energy of the middle 80% of its filled states, over all its element's atoms, and its marks are the means around their 10% and 90% points. Its count includes its share of the bonds, so a formally empty shell has one too.", "Energies are from the valence-band top, and states are counted down to −17 eV. A shell may have gaps between its marks, so its centre is a mean and needn't be a level. Weight in a distant band can pull a mark far out, and the centre too.", "The shares of the highest filled and the lowest empty state are means over any states that are degenerate with them. Those within 0.3 eV can differ, since a flatter band nearby can outweigh that state.", "The rest of the states lies in shells that aren't named, such as most elements' outer s, or in no orbital, as between the atoms. Most metals' empty p shells aren't projected on, so their neighbours' counts and shares take in part of that weight.", "These states are calculated without spin–orbit coupling, which would split In 5p.", "The remaining notes are on the crystal's structure and ground state.", "The gap of a halide in r²SCAN+rVV10 is typically 25 to 35% too narrow, by our tests."], "caution": "The crystal's structure or ground state is in some doubt; see the notes after the results.", "structure": {"cell": {"a": 8.767, "b": 8.903, "c": 6.257}, "sites": [["Na", "2a", 0, 0.2244, 0], ["In", "2a", 0, 0.8788, 0.6114], ["In", "4b", 0.19, 0.6726, 1.0129], ["Cl", "2a", 0, 0.2687, 0.5509], ["Cl", "2a", 0, 0.9589, 0.197], ["Cl", "4b", 0.2206, 0.6505, 0.4729]], "relaxed_in": "r²SCAN+rVV10", "starting_structure": "a calculated one from the Alexandria database"}, "values": {"filled_shells": {"In 5s": {"electrons_per_atom": 1.7, "centre_eV": -3.13, "lower_mark_eV": -6.0, "upper_mark_eV": -0.6}, "In 5p": {"electrons_per_atom": 1.0, "centre_eV": null, "lower_mark_eV": null, "upper_mark_eV": -1.2}, "Cl 3p": {"electrons_per_atom": 5.5, "centre_eV": -3.56, "lower_mark_eV": -5.1, "upper_mark_eV": -2.2}}, "shares_within_0.3_eV_of_the_valence_band_top_percent": {"In 5s": 58, "Cl 3p": 30, "In 5p": 11, "the rest": 2}, "shares_within_0.3_eV_of_the_conduction_band_bottom_percent": {"In 5p": 79, "In 5s": 6, "Cl 3p": 5, "the rest": 11}, "shares_of_the_highest_filled_state_percent": {"In 5s": 58, "Cl 3p": 32, "In 5p": 9, "the rest": 1}, "shares_of_the_lowest_empty_state_percent": {"In 5p": 82, "In 5s": 5, "Cl 3p": 2, "the rest": 11}}, "ground_state": {"method": "r²SCAN+rVV10", "program": "our DFT code", "energy_above_hull_meV_per_atom": 107, "magnetic_order": "none"}, "notes_on_the_results": {"notes": ["Part of In 5p lies far down, among the s bands, which pull its lower mark down to −15.8 eV, and can pull its centre too, which comes out at −5.03 eV, so neither is given as a value.", "The remaining notes are on the crystal's structure and ground state.", "The crystal's relaxation moved far from the starting structure."]}, "run_times": {"this_property": ["Our DFT code, r²SCAN+rVV10 single point with density of states (16 atoms, 36 k-points, 441-point k-mesh for the density of states): 66 s on 16 vCPUs (Intel Xeon)."]}}